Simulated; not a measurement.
{"formula": "Ba2Pt3Ge5", "space_group": "Ibam", "property": "relaxed structure and formation energy", "method": {"name": "r²SCAN", "program": "our DFT code", "known_error": "On alloys and other crystals with few anions or none in our tests, it missed measured formation enthalpies by 0.05 eV per atom and volumes by 1.5% on average. Its competing phases and elements may have used any of our builds. Put on one zero, their energies agreed within 0.13 meV per atom in nine of ten, but about one magnetic run in fifty ended in another state."}, "notes": ["The values with spin–orbit coupling rest on a further run, with no atom moved. All the others leave it out. In our tests on six compounds, our DFT code and VASP differed by 0.01 eV per atom on average in the coupling's effect on the formation energy.", "The hull is built from a list of measured and predicted phases of these elements, in the same method. Most of those were relaxed by a learned potential and then loosely by DFT, which in a few left the potential's cell as it was.", "In our tests the cohesive energies of 22 transition metals missed by 0.4 eV per atom on average, and a compound carries its elements' errors in proportion.", "The states at the Fermi level are averaged over about 0.1 eV.", "A label such as Pt1 counts that element's sites, in the structure's order.", "The formation energy is relative to bcc Ba, fcc Pt and diamond Ge.", "Our list of phases has no other structure of this formula, so none was compared."], "values": {"formation_energy_eV_per_atom": -0.729, "energy_above_hull_meV_per_atom": 34, "cohesive_energy_eV_per_atom": 4.78, "band_gap_eV": 0.0, "states_at_fermi_level_per_eV_per_atom": 0.36, "unenhanced_sommerfeld_coefficient_mJ_per_K2_per_mol_of_atoms": 0.85, "density_g_per_cm3": 9.59, "volume_Å3_per_atom": 21.18, "magnetic_order": "none", "formation_energy_with_spin_orbit_eV_per_atom": -0.715, "band_gap_with_spin_orbit_eV": 0.0, "states_at_fermi_level_with_spin_orbit_per_eV_per_atom": 0.36, "dimensions_of_bonding": 3, "is_polar": false, "nearest_neighbours_Å": {"Pt–Ge": 2.54, "Ba–Ge": 3.32}, "neighbours": {"Ba": "10 Ge at 3.32 to 3.47 Å and 6 Pt at 3.43 to 3.55 Å [1 more Ge at 4.11 Å]", "Pt1": "6 Ge (4 at 2.58 and 2 at 3.14 Å), 2 Pt at 3.20 Å and 4 Ba at 3.53 Å", "Pt2": "5 Ge (2 at 2.54, 2 at 2.58 and 1 at 2.62 Å) and 4 Ba (1 at 3.43, 2 at 3.47 and 1 at 3.55 Å)", "Ge1": "4 Pt at 2.58 Å, 4 Ge (2 at 3.20 and 2 at 3.22 Å) and 4 Ba at 3.41 Å", "Ge2": "3 Pt (2 at 2.54 and 1 at 3.14 Å), 2 Ge at 2.73 Å and 4 Ba (2 at 3.38 and 2 at 3.46 Å) [3 more Ge at 3.20 to 3.22 Å]", "Ge3": "3 Pt (2 at 2.58 and 1 at 2.62 Å), 2 Ge at 2.73 Å and 4 Ba (1 at 3.32, 2 at 3.44 and 1 at 3.47 Å) [1 more Ba at 4.11 Å]"}, "lowest_mixture_of_other_formulas": [{"formula": "BaPtGe3", "space_group": "I4mm", "share_of_atoms": 0.5, "formation_energy_eV_per_atom": -0.676, "structure_is_from": "the Materials Project"}, {"formula": "BaPt2Ge2", "space_group": "C2/c", "share_of_atoms": 0.5, "formation_energy_eV_per_atom": -0.85, "structure_is_from": "OQMD"}], "energy_above_that_mixture_meV_per_atom": 34}, "structure": {"cell": {"a": 10.412, "b": 12.726, "c": 6.393}, "sites": [["Ba", "8j", 0.2424, 0.3713, 0], ["Pt", "4a", 0, 0, 0.25], ["Pt", "8j", 0.113, 0.629, 0], ["Ge", "4b", 0.5, 0, 0.25], ["Ge", "8g", 0, 0.2466, 0.25], ["Ge", "8j", 0.1364, 0.1129, 0]], "relaxed_in": "r²SCAN", "before_relaxation": {"source": "a calculated one from the Alexandria database", "space_group": "Ibam", "cell": {"a": 10.48, "b": 12.864, "c": 6.448}, "sites": [["Ba", "8j", 0.2436, 0.371, 0], ["Pt", "4a", 0, 0, 0.25], ["Pt", "8j", 0.1144, 0.6283, 0], ["Ge", "4b", 0.5, 0, 0.25], ["Ge", "8g", 0, 0.2477, 0.25], ["Ge", "8j", 0.1368, 0.1131, 0]]}}, "notes_on_the_results": {"notes": ["DFT reaches this structure both by itself and after a learned potential has taken the relaxation's first steps. No distortion of lower symmetry was looked for, except any that an order of spins or orbitals brings, so the crystal may be unstable against one.", "The relaxed crystal is itself among the listed phases, one from Alexandria.", "No lower state came from starting with parallel spins."]}, "run_times": {"relaxation_and_ground_state": ["The learned potential PET-MAD, first guess at the structure, which DFT may not use (20 atoms): 15 s on 4 vCPUs (AMD EPYC).", "Our DFT code, r²SCAN single point, 3 runs (20 atoms): from 7 s (24 k-points, spin-polarised) to 13 s (256 k-points) on 16 vCPUs (AMD EPYC), summing to 30 s.", "Our DFT code, r²SCAN single point, 3 runs (20 atoms, 96 k-points, light settings): from 28 s to 55 s (spin-polarised) on 4 vCPUs, summing to 2.1 min.", "Our DFT code, r²SCAN relaxation (20 atoms, 96 k-points, 6 steps): 15 s on 16 vCPUs (AMD EPYC).", "Our DFT code, r²SCAN relaxation (20 atoms, 45 k-points, 5 steps): 38 s on 4 vCPUs (Intel Xeon 6975P-C).", "Our DFT code, r²SCAN single point with band energies (20 atoms, 96 k-points, bands at 117 k-points): 20 s on 16 vCPUs (AMD EPYC).", "Our DFT code, r²SCAN single point with density of states (20 atoms, 45 k-points, 360-point k-mesh for the density of states): 21 s on 16 vCPUs (AMD EPYC).", "Our DFT code, r²SCAN+SOC single point with density of states (20 atoms, 45 k-points, 360-point k-mesh for the density of states): 56 s on 16 vCPUs (AMD EPYC).", "Together these used 50 vCPU-minutes."]}}